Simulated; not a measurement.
{"material": "amorphous SiO₂/largely crystalline HfO₂ with an oxide layer of 75% Ti and 25% Tb", "family": "dipole layers between amorphous silica and largely crystalline hafnia", "design": {"dopant": "Tb", "codopant": "Ti", "share": 75}, "added_cations_1e14_per_cm2": {"Tb": 1.81, "Ti": 5.44}, "method": "Learned potentials made this structure. NEP89 quenched the two films, and PET-MAD relaxed them, and then, with every mass set to 25 u, melted the middle of the stack at 5000 K, held it at 3200 K for 4.5 ps, cooled it to 1400 K in 9 ps and then to 100 K, and relaxed it. r²SCAN in our DFT code at 500 eV (PAW, Γ point, dipole correction) then relaxed it for up to 12 steps, towards 0.12 eV/Å. Atoms tagged 0 stayed where the potentials put them, and those tagged 2 moved as one body. The undoped stacks' and crystalline oxides' values were calculated beforehand in our DFT code, with the same PAW files. A threshold shift is the vacuum step of a blank, which is the same stack with a layer of HfO₂, less this stack's. The learned potential is poor for open 4f shells, so it melted Y in place of Tb, and only the DFT relaxation tells the two apart. There Tb is trivalent, with its 4f electrons held in the core, so their levels are left out of the gap.", "check_against_measurements": "This method missed its check: for six elements, differences between mean shifts were 0.32 V off, where 0.25 was allowed and predicting no change gives 0.44. That supports a large change's direction, and not its size. The other quantities are unchecked. No measured shift was compared for Tb. Measured with Ti alone, in other stacks: about +0.25 V for 1 nm of its oxide (Maeng et al., Applied Physics Letters 96, 082905, 2010).", "limits": "There is no silicon channel, gate metal or fixed charge, and the layer was put at the interface by hand. The potentials have no explicit long-range electrostatics. PET-MAD's energies favour large dipoles more than r²SCAN's do, so it probably exaggerates differences between layers. The slab's free faces can set its gap. The melt's height is fixed by an assumed volume for each oxide, which the added thickness mostly repeats.", "note": "This is one small glass. Its step scatters from glass to glass by 0.6 to 1.2 V, depending on the layer, so only the mean of many is a prediction. A state's shares are as our DFT code divides it among the atoms, and another division would give other shares.", "caution": "Some of these results are doubtful; see the notes after them.", "zero_of_the_shifts": "The blank only adds HfO₂ to HfO₂, which should shift nothing, yet its vacuum step lies 0.26 ± 0.05 V from that of the stack with no layer, for an unknown cause. So the zero of these shifts is unsure by about that much, and those from the blank were mostly more negative than the measured ones. This layer's mean shift is negative from the blank and positive from the stack with no layer, so the calculation doesn't show which way it moves a threshold.", "threshold_shift_of_all_cells_V": {"mean": -0.127, "standard_error": 0.06, "cells": 128, "mean_from_the_stack_with_no_layer": 0.138}, "r2SCAN": {"vacuum_step_hafnia_less_silica_eV": -0.959, "slab_gap_eV": 2.955, "highest_filled_state_shares": {"Si": 0.0, "O": 0.95, "Hf": 0.05, "Ti": 0.0, "Tb": 0.0}, "lowest_empty_state_shares": {"Si": 0.0, "O": 0.18, "Hf": 0.02, "Ti": 0.8, "Tb": 0.0}, "threshold_shift_V": -1.063, "largest_force_left_eV_per_angstrom": 0.286, "dopants": {"Tb": {"effective_coordination_number": 6.76, "oxygen_bond_angstrom": 2.314, "share_of_its_oxygens_on_Si": 0.07, "share_of_its_oxygens_on_Hf": 0.79}, "Ti": {"effective_coordination_number": 4.6, "oxygen_bond_angstrom": 1.884, "share_of_its_oxygens_on_Si": 0.48, "share_of_its_oxygens_on_Hf": 0.52}}, "Si_O_Si_bridges": 41, "oxygens_on_one_Si": 14, "O_O_bonds": 0}, "structure_from_the_learned_potentials": {"cell_angstrom": [10.5, 10.5, 29.0], "elements": "Si O O Si O O Si O O O O O O O O O O O Si Si O Si O O O O Si Si O O Si O O Si Si O Si O Si Si O O O O Si Si O O O O O O O Si Si O O O Si Si Si O O Si O O O Si O O O Si O Hf Hf O Hf O O O Hf O O Hf O O O O O O Hf Hf Hf O O O O Hf O Hf Hf O O Hf Hf O O Hf O Hf Hf O Hf O Hf O Hf O O O O O Hf O O Hf O O O Hf O O O O O O O O O O O Hf O Hf O O O Ti O O Tb O Ti Ti O O O O Tb O Ti O O Ti Ti O O", "tags": "11011001011100100110111101100100010001010000011110010010001101101000101011122212211221222112121122221112122112222112111122112212112121122122111211111111111111111111111", "positions_angstrom": [[6.734, 0.303, 16.69], [1.715, 4.52, 11.733], [6.627, 9.704, 5.429], [2.54, 1.979, 12.06], [4.016, 2.66, 12.112], [6.718, 4.893, 7.623], [4.509, 2.993, 8.336], [5.864, 2.999, 9.258], [7.6, 8.615, 7.72], [1.781, 2.514, 13.43], [10.141, 7.469, 15.959], [7.199, 10.071, 10.089], [5.556, 5.339, 5.285], [1.045, 4.351, 5.946], [3.991, 9.825, 9.916], [8.348, 3.036, 8.286], [1.243, 9.675, 5.56], [6.623, 2.86, 12.7], [9.401, 4.542, 10.67], [0.204, 8.68, 6.336], [6.387, 6.0, 12.221], [6.94, 10.257, 11.702], [3.488, 8.487, 12.107], [0.023, 5.669, 10.246], [4.457, 6.346, 7.405], [8.073, 0.349, 12.735], [1.533, 5.946, 10.913], [7.862, 9.688, 6.505], [9.864, 2.401, 6.249], [9.945, 3.045, 10.424], [4.021, 10.445, 8.445], [7.293, 3.114, 5.837], [2.915, 6.08, 5.312], [0.598, 2.257, 9.632], [3.371, 5.82, 8.468], [4.822, 3.277, 6.756], [7.117, 3.914, 8.866], [9.417, 8.976, 9.923], [1.555, 5.878, 6.202], [5.312, 1.895, 12.703], [3.652, 4.265, 8.885], [3.831, 10.454, 5.325], [1.917, 5.953, 7.783], [3.85, 1.557, 8.535], [6.113, 4.17, 6.284], [2.908, 9.6, 11.126], [2.831, 6.356, 9.958], [7.89, 4.719, 10.031], [4.991, 1.174, 14.163], [1.891, 1.73, 6.178], [5.171, 9.845, 7.464], [2.698, 0.365, 12.143], [8.015, 0.734, 6.994], [0.844, 2.901, 6.682], [7.16, 7.398, 11.906], [9.223, 9.119, 5.827], [2.683, 10.059, 7.61], [0.941, 3.118, 8.296], [0.272, 9.646, 9.378], [7.896, 8.765, 9.39], [2.395, 0.167, 6.123], [1.495, 9.301, 10.365], [6.445, 8.804, 12.274], [8.362, 2.306, 6.815], [0.134, 0.761, 9.218], [4.749, 7.971, 5.406], [0.517, 7.113, 5.944], [4.431, 6.442, 5.791], [7.43, 7.469, 10.282], [0.293, 8.938, 7.943], [1.872, 2.17, 10.604], [5.069, 9.499, 5.864], [2.271, 4.235, 19.109], [1.203, 5.978, 15.939], [8.18, 9.52, 19.555], [3.687, 9.102, 21.895], [4.805, 7.354, 22.184], [6.17, 0.351, 23.656], [7.694, 5.326, 18.226], [3.686, 5.608, 21.896], [4.802, 0.353, 22.181], [6.599, 9.508, 15.691], [9.985, 10.439, 15.21], [7.468, 9.097, 23.285], [3.687, 2.105, 21.894], [7.192, 0.043, 18.22], [8.938, 5.6, 21.896], [6.214, 2.097, 21.698], [8.612, 0.347, 23.707], [7.783, 6.964, 16.11], [6.322, 5.9, 19.612], [2.22, 9.101, 23.289], [0.879, 5.6, 19.605], [3.363, 3.855, 23.708], [5.672, 3.303, 17.179], [5.061, 5.844, 17.959], [8.612, 3.846, 23.706], [4.802, 3.856, 22.182], [8.617, 7.349, 23.713], [7.465, 2.096, 23.282], [3.692, 7.392, 18.301], [10.128, 7.278, 20.076], [4.218, 8.928, 17.116], [2.217, 2.103, 23.284], [0.817, 9.206, 15.932], [0.921, 3.854, 23.658], [8.939, 9.097, 21.895], [0.819, 9.066, 19.536], [5.343, 3.992, 14.717], [10.056, 7.349, 22.187], [10.052, 3.848, 22.183], [0.968, 9.092, 21.705], [7.467, 5.598, 23.285], [9.833, 0.068, 20.102], [4.69, 9.541, 15.227], [3.369, 7.356, 23.715], [1.403, 2.291, 19.529], [2.311, 0.128, 15.548], [3.473, 2.058, 19.077], [4.889, 7.301, 20.016], [6.216, 9.095, 21.701], [6.175, 7.349, 23.658], [1.188, 2.045, 15.562], [9.861, 2.347, 14.451], [6.171, 3.852, 23.656], [2.217, 5.604, 23.288], [1.924, 0.24, 19.673], [0.964, 2.097, 21.7], [5.162, 4.156, 20.009], [4.129, 3.776, 18.403], [6.215, 5.599, 21.7], [2.14, 7.333, 19.589], [0.965, 5.597, 21.702], [9.549, 8.933, 18.187], [0.057, 5.754, 17.741], [3.363, 0.355, 23.706], [8.936, 2.096, 21.892], [4.423, 7.812, 14.431], [0.926, 7.348, 23.663], [0.921, 0.353, 23.657], [2.754, 6.172, 17.069], [8.89, 6.954, 17.791], [3.207, 2.594, 16.291], [10.053, 0.348, 22.183], [1.001, 1.76, 17.579], [1.792, 7.915, 14.794], [2.586, 5.516, 14.128], [4.893, 2.539, 15.636], [5.151, 0.777, 16.708], [7.568, 1.394, 15.817], [3.096, 0.415, 17.703], [10.464, 3.792, 20.059], [1.257, 4.46, 13.5], [2.869, 7.335, 13.424], [8.994, 4.569, 12.241], [7.873, 5.051, 14.538], [8.432, 7.384, 12.977], [7.534, 7.647, 19.298], [6.41, 5.191, 16.261], [1.105, 4.008, 15.563], [8.742, 1.013, 14.398], [1.697, 9.027, 17.69], [1.49, 6.975, 12.143], [8.904, 6.649, 14.556], [7.274, 4.535, 12.896], [10.45, 5.703, 14.155], [5.646, 0.704, 11.693]]}, "structure_after_r2SCAN": {"cell_angstrom": [10.5, 10.5, 29.0], "elements": "Si O O Si O O Si O O O O O O O O O O O Si Si O Si O O O O Si Si O O Si O O Si Si O Si O Si Si O O O O Si Si O O O O O O O Si Si O O O Si Si Si O O Si O O O Si O O O Si O Hf Hf O Hf O O O Hf O O Hf O O O O O O Hf Hf Hf O O O O Hf O Hf Hf O O Hf Hf O O Hf O Hf Hf O Hf O Hf O Hf O O O O O Hf O O Hf O O O Hf O O O O O O O O O O O Hf O Hf O O O Ti O O Tb O Ti Ti O O O O Tb O Ti O O Ti Ti O O", "tags": "11011001011100100110111101100100010001010000011110010010001101101000101011122212211221222112121122221112122112222112111122112212112121122122111211111111111111111111111", "positions_angstrom": [[6.669, 0.798, 16.447], [1.925, 4.4, 11.554], [6.627, 9.704, 5.429], [2.509, 2.249, 11.914], [4.023, 2.849, 11.885], [6.718, 4.893, 7.623], [4.509, 2.993, 8.336], [5.864, 3.002, 9.255], [7.6, 8.615, 7.72], [1.752, 2.779, 13.28], [10.118, 7.826, 15.665], [7.185, 10.134, 9.984], [5.556, 5.339, 5.285], [1.045, 4.351, 5.946], [3.921, 9.83, 9.926], [8.348, 3.036, 8.286], [1.243, 9.675, 5.56], [6.662, 2.962, 12.391], [9.354, 4.627, 10.712], [0.204, 8.68, 6.336], [6.272, 6.165, 12.242], [6.885, 10.355, 11.578], [3.299, 8.719, 12.255], [0.077, 5.694, 10.318], [4.457, 6.346, 7.405], [8.033, 0.455, 12.57], [1.648, 5.85, 10.847], [7.862, 9.688, 6.505], [9.864, 2.401, 6.249], [9.9, 3.118, 10.461], [4.021, 10.445, 8.445], [7.293, 3.114, 5.837], [2.915, 6.08, 5.312], [0.476, 2.281, 9.605], [3.371, 5.82, 8.468], [4.822, 3.277, 6.756], [7.117, 3.914, 8.866], [9.377, 8.952, 9.91], [1.555, 5.878, 6.202], [5.314, 2.062, 12.46], [3.652, 4.265, 8.885], [3.831, 10.454, 5.325], [1.917, 5.953, 7.783], [3.85, 1.557, 8.535], [6.113, 4.17, 6.284], [2.828, 9.808, 11.152], [2.889, 6.429, 9.928], [7.91, 4.811, 9.945], [4.988, 1.46, 13.958], [1.891, 1.73, 6.178], [5.171, 9.845, 7.464], [2.724, 0.613, 12.119], [8.015, 0.734, 6.994], [0.844, 2.901, 6.682], [7.067, 7.512, 11.815], [9.223, 9.119, 5.827], [2.683, 10.059, 7.61], [0.941, 3.118, 8.296], [0.202, 9.688, 9.369], [7.858, 8.789, 9.355], [2.395, 0.167, 6.123], [1.407, 9.446, 10.425], [6.344, 8.923, 12.176], [8.362, 2.306, 6.815], [-0.032, 0.793, 9.177], [4.749, 7.971, 5.406], [0.517, 7.113, 5.944], [4.431, 6.442, 5.791], [7.289, 7.519, 10.197], [0.293, 8.938, 7.943], [1.794, 2.113, 10.481], [5.069, 9.499, 5.864], [2.131, 4.662, 19.278], [1.076, 6.22, 15.839], [8.123, 10.008, 19.236], [3.499, 9.66, 21.562], [4.617, 7.912, 21.851], [5.982, 0.909, 23.323], [7.453, 5.892, 17.805], [3.498, 6.165, 21.562], [4.614, 0.911, 21.848], [6.489, 9.973, 15.507], [10.139, 10.944, 15.001], [7.28, 9.654, 22.952], [3.499, 2.663, 21.56], [7.093, 0.569, 17.983], [8.75, 6.158, 21.563], [6.026, 2.655, 21.365], [8.424, 0.905, 23.374], [7.718, 7.508, 15.695], [6.166, 6.472, 19.252], [2.031, 9.659, 22.956], [0.744, 6.085, 19.313], [3.175, 4.412, 23.375], [5.262, 4.026, 16.776], [4.917, 6.536, 17.607], [8.424, 4.403, 23.372], [4.614, 4.413, 21.848], [8.429, 7.906, 23.38], [7.277, 2.654, 22.949], [3.496, 7.936, 18.09], [9.953, 7.837, 19.744], [4.175, 9.416, 16.897], [2.029, 2.661, 22.951], [0.833, 9.511, 15.667], [0.733, 4.411, 23.324], [8.751, 9.654, 21.562], [0.714, 9.584, 19.245], [5.52, 4.314, 14.254], [9.868, 7.906, 21.854], [9.864, 4.406, 21.849], [0.78, 9.65, 21.371], [7.279, 6.155, 22.952], [9.748, 0.618, 19.762], [4.601, 9.894, 15.002], [3.181, 7.913, 23.382], [1.25, 2.764, 19.238], [2.362, 0.32, 15.23], [3.27, 2.7, 18.594], [4.715, 7.895, 19.69], [6.028, 9.652, 21.367], [5.987, 7.906, 23.325], [1.004, 2.289, 15.217], [9.703, 2.682, 14.032], [5.983, 4.409, 23.323], [2.029, 6.161, 22.954], [1.896, 0.727, 19.372], [0.776, 2.655, 21.367], [4.972, 4.78, 19.636], [3.809, 4.545, 18.11], [6.027, 6.156, 21.366], [1.979, 7.866, 19.413], [0.777, 6.155, 21.369], [9.465, 9.437, 17.828], [-0.186, 6.154, 17.48], [3.175, 0.912, 23.373], [8.748, 2.654, 21.559], [4.618, 7.925, 14.5], [0.738, 7.906, 23.33], [0.733, 0.911, 23.324], [2.493, 6.236, 17.286], [8.724, 7.452, 17.44], [3.054, 2.832, 15.716], [9.865, 0.905, 21.849], [0.916, 2.14, 17.256], [1.951, 8.04, 14.815], [2.794, 5.64, 14.271], [4.773, 2.966, 15.338], [5.116, 1.346, 16.468], [7.594, 1.801, 15.576], [3.022, 0.938, 17.389], [10.233, 4.332, 19.721], [1.434, 4.836, 13.358], [3.094, 7.421, 13.528], [8.853, 4.769, 12.23], [7.89, 5.322, 14.508], [8.442, 7.584, 12.716], [7.387, 8.176, 18.94], [6.127, 5.906, 15.808], [0.931, 4.282, 15.329], [8.695, 1.307, 14.141], [1.675, 9.381, 17.429], [1.719, 6.658, 12.258], [8.902, 6.862, 14.294], [7.095, 4.647, 12.942], [10.546, 6.034, 13.978], [5.587, 0.794, 11.528]]}, "notes_on_the_results": {"known_limit": "Where our DFT code holds a lanthanide's 4f shell in the core, it uses pslibrary's PAW files with an added f projector. That projector was set by agreement with VASP, so a repeat in VASP isn't wholly independent. "}, "run_times": ["melt and quench of 2 cells with the learned potential PET-MAD, 64 runs (167 atoms): 2,082 to 5,155 s each on 4 vCPUs (AMD EPYC, Intel Xeon).", "r²SCAN relaxation in our DFT code, 128 runs (167 atoms): 120 to 1,335 s each on 16 vCPUs (AMD EPYC, Intel Xeon).", "HSE06 single point in our DFT code, 4 runs (167 atoms): 457 to 1,070 s each on 16 vCPUs (AMD EPYC, Intel Xeon)."]}